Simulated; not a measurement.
{"formula": "Ti4Fe2O", "space_group": "Fd-3m", "property": "electric field gradients and quadrupole couplings", "method": {"name": "r²SCAN", "program": "dft", "known_error": "In our tests on 74 crystals, none a known magnet or with a U, 83 quadrupole couplings lay typically 10% from the measured ones, but small ones can be far off, and in four salts with nearly degenerate d orbitals Fe's Mössbauer splittings were mostly 1.6 to 3 times too large."}, "notes": ["The gradients are for atoms at rest. Vzz is the tensor's principal value of largest size. A coupling is the size of eQVzz/h, for the isotope's tabulated quadrupole moment Q (Stone, IAEA, INDC(NDS)-0833, 2021). A site's number counts its element's sites in the structure's order.", "The gradients are those of the magnetic state, whose order, uneven filling of the orbitals or slight distortion can give a site a gradient or an asymmetry that the structure's symmetry forbids. Where it makes a site's atoms differ, the largest is given. An NQR line leaves out the hyperfine field of that order, which would split it.", "The remaining notes are on the crystal's structure and ground state.", "r²SCAN can give a metal moments that are too large, or that the real one lacks, and can choose the wrong order."], "caution": "Some of these results are doubtful; see the notes after them.", "structure": {"origin_choice": 2, "cell": {"a": 11.317}, "sites": [["Ti", "16c", 0, 0, 0], ["Ti", "48f", 0.438, 0.125, 0.125], ["Fe", "32e", 0.2087, 0.2087, 0.2087], ["O", "16d", 0.5, 0.5, 0.5]], "relaxed_in": "r²SCAN", "starting_structure": "a measured one from the Crystallography Open Database"}, "values": {"sites": {"Ti1": {"Vzz_1e21_V_per_m2": -1.35, "asymmetry": 0.0, "Vzz_axis": "along ⟨111⟩", "isotope": "49Ti", "quadrupole_coupling_size_MHz": 8.06, "highest_NQR_line_MHz": 1.73}, "Ti2": {"Vzz_1e21_V_per_m2": -3.07, "asymmetry": 0.6, "Vzz_axis": "along ⟨110⟩", "isotope": "49Ti", "quadrupole_coupling_size_MHz": 18.3, "highest_NQR_line_MHz": 3.78}, "Fe": {"Vzz_1e21_V_per_m2": -0.92, "asymmetry": 0.0}, "O": {"Vzz_1e21_V_per_m2": -0.11, "asymmetry": 0.0, "isotope": "17O", "quadrupole_coupling_size_MHz": 0.068, "highest_NQR_line_MHz": 0.02}}}, "ground_state": {"method": "r²SCAN", "program": "dft", "energy_above_hull_meV_per_atom": 25, "magnetic_order": "ferrimagnetic"}, "notes_on_the_results": {"notes": ["At Fe and O, a coarser mesh of k-points may change the gradient by up to a quarter, or by 0.04 × 10²¹ V/m² where it is small."]}, "run_times": {"this_property": ["r²SCAN single point with electric field gradients, 2 runs (28 atoms, spin-polarised): 27 s (5×5×5 k-mesh) and 44 s (7×7×7 k-mesh) on 16 vCPUs (AMD EPYC)."]}}